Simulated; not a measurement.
{"formula": "Ba2V5O9", "space_group": "P4/mmm", "property": "orbital make-up of the electronic states", "method": {"name": "r²SCAN+U (U = 1 eV on V), with Löwdin's projections of the states", "program": "our DFT code", "known_error": "In our tests on eleven compounds of Cr to Ni, VASP's U, which acts on other orbitals than our DFT code's, gave the d states 1 to 9 points more of the valence edge, in one made the lowest empty state another band's, and moved the d states' centre up by up to 0.4 eV and the anion's p down by up to 0.6 in the five where those were compared, while another choice of orbitals often changes a share by 10 to 60% of itself."}, "notes": ["Our DFT code projects the states on free atoms' orbitals, made orthogonal by Löwdin's method, and our own script averages over energy, so counts and shares are approximate.", "A shell's centre is the mean energy of the middle 80% of its filled states, over all its element's atoms, and its marks are the means around their 10% and 90% points. Its count includes its share of the bonds, so a formally empty shell has one too.", "What a shell has below the lowest energy that is counted, as in the 2s bands of N, O and F, is left out, so its count can be short.", "Energies are from the Fermi level, and states are counted down to −12 eV, or −17 for Ba 5p. A shell may have gaps between its marks, so its centre is a mean and needn't be a level. Weight in a distant band can pull a mark far out, and the centre too.", "The U lowers the filled states of the shell that it acts on and raises the empty ones, so these figures depend on its size.", "Densities of states are of both spins, and are converged to about 5%, except beside narrow peaks and in dips. Those at the Fermi level are averaged over about 0.1 eV, so beside a steep edge they take in its tail.", "The rest of the states lies in shells that aren't named, such as most elements' outer s, or in no orbital, as between the atoms. Most metals' empty p shells aren't projected on, so their neighbours' counts and shares take in part of that weight.", "The empty d shell of Ba is projected on for the shares, and not for the counts.", "The d shell of Ba is wide enough to take in part of the neighbours' states, so its weight at the Fermi level can be too high.", "These states are calculated without spin–orbit coupling, which would split Ba 5p.", "The remaining notes are on the crystal's structure and ground state.", "r²SCAN+U can choose the wrong magnetic order, or give one to a crystal that really has none."], "caution": "The crystal's structure or ground state is in some doubt; see the notes after the results.", "structure": {"cell": {"a": 3.993, "c": 11.933}, "sites": [["Ba", "2g", 0, 0, 0.1613], ["V", "1c", 0.5, 0.5, 0], ["V", "2e", 0, 0.5, 0.5], ["V", "2h", 0.5, 0.5, 0.3247], ["O", "1b", 0, 0, 0.5], ["O", "2f", 0, 0.5, 0], ["O", "2h", 0.5, 0.5, 0.158], ["O", "4i", 0, 0.5, 0.3369]], "relaxed_in": "r²SCAN+U (U = 1 eV on V)", "starting_structure": "a guess, made by putting other elements into another crystal's structure, and relaxing or resizing it with learned potentials"}, "values": {"filled_shells": {"Ba 5p": {"electrons_per_atom": 5.9, "centre_eV": -11.94, "lower_mark_eV": -12.3, "upper_mark_eV": -10.0}, "V 3d": {"electrons_per_atom": 3.2, "centre_eV": -3.08, "lower_mark_eV": -6.2, "upper_mark_eV": -0.6}, "O 2p": {"electrons_per_atom": 5.0, "centre_eV": -4.43, "lower_mark_eV": -6.4, "upper_mark_eV": -2.3}}, "states_at_the_fermi_level_per_eV_per_atom": 0.097, "mean_states_per_eV_per_atom_in_ranges_from_the_fermi_level": {"−1.5 to 0 eV": 0.26, "−0.3 to 0 eV": 0.11, "0 to 0.3 eV": 0.086, "0 to 1.5 eV": 0.36}, "shares_at_the_fermi_level_percent": {"V 3d": 75, "O 2p": 21, "Ba 5d": 2, "the rest": 2}, "states_at_the_fermi_level_per_eV_per_atom_of_its_element": {"Ba 5d": 0.019, "V 3d": 0.23, "O 2p": 0.036}}, "ground_state": {"method": "r²SCAN+U", "program": "our DFT code", "energy_above_hull_meV_per_atom": 106, "magnetic_order": "antiferromagnetic", "kind_of_order_is_decided_in_this_method": false}, "notes_on_the_results": {"notes": ["Within 1.5 eV of the Fermi level the density of states, per eV and atom and averaged over about 0.1 eV, is highest (0.65) at +1.15 eV. Within 1.5 eV of the Fermi level it is lowest (0.083) at +0.25 eV.", "The remaining notes are on the crystal's structure and ground state.", "The lowest calculated mixture of competing phases rests on the fitted energy of V, with which that metal's compounds are usually off by 0.1 eV for each of its atoms, and seldom by over 0.3. Alloys and other metal-rich compounds of V are left out in r²SCAN+U, and one of them might lower the mixture.", "The magnetic order is undecided, since the states that were compared may fill their orbitals differently.", "The V ions lie on a symmetry axis and, by a rough count from the net moment, may have their d level partly filled, and no run started from a Jahn–Teller distortion that alternates from ion to ion. So r²SCAN+U could have missed a gap that needs such a distortion, or an order of the orbitals or charges.", "In its magnetic order, a distortion shifts atoms by up to 0.02 Å, which is averaged out in the structure that is given.", "The electrons with a U may settle in several states, and this is the lowest that a search found in this cell.", "The crystal comes out as a metal with its U, which suits insulators: a U favours moments, and an order of charges or orbitals that would open a gap can be missed."]}, "run_times": {"this_property": ["Our DFT code, r²SCAN+U single point with density of states, 2 runs (32 atoms, 243 k-points, 867-point k-mesh for the density of states, spin-polarised): 4.0 to 4.7 min each on 16 vCPUs (AMD EPYC).", "Of these, the runs added for the analysis of the shells (methods run: r²SCAN+U) used 75 vCPU-minutes.", "Of these, the runs added for the analysis of the Fermi level (methods run: r²SCAN+U) used 65 vCPU-minutes.", "A calculation may also rest on runs that weren't added for it."]}}